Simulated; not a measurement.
{"formula": "Rb2C2O4", "space_group": "P2_1/c", "property": "elastic stiffness", "method": {"name": "r²SCAN, from the stresses under strains of about 1% with the atoms relaxed, at 0 K", "program": "dft", "known_error": "In our tests of r²SCAN on semiconductors and insulators without moments, the bulk modulus was typically 6% from the measured one (167 crystals), and the shear modulus 4%, mostly too high (57)."}, "notes": ["The constants are the independent ones, in Voigt's notation, with x along a and y in the plane of a and b.", "The first three moduli are a polycrystal's, as Hill's means of Reuss's and Voigt's bounds, and they give the sound speeds and the Debye temperature. The hydrostatic bulk modulus is a single crystal's, in the limit of zero pressure. The minimum conductivity is Cahill's estimate of what vibrations alone would carry in the same solid fully disordered, at high temperature, and isn't the crystal's.", "An elastically stable crystal can still have unstable vibrations.", "The remaining notes are on the crystal's structure and ground state.", "The gap in r²SCAN is typically 20 to 30% too narrow, by our tests."], "structure": {"cell": {"a": 6.292, "b": 10.405, "c": 8.268, "beta": 98.48}, "sites": [["Rb", "4e", 0.2137, 0.2026, 0.0214], ["Rb", "4e", 0.2675, 0.5844, 0.1642], ["C", "4e", 0.1889, 0.5561, 0.775], ["C", "4e", 0.333, 0.6089, 0.6572], ["O", "4e", 0.0395, 0.6282, 0.8061], ["O", "4e", 0.2328, 0.054, 0.3354], ["O", "4e", 0.2666, 0.6015, 0.5065], ["O", "4e", 0.493, 0.1588, 0.7766]], "relaxed_in": "r²SCAN", "starting_structure": "a calculated one from the Materials Project"}, "values": {"bulk_modulus_GPa": 26.1, "shear_modulus_GPa": 11.3, "young_modulus_GPa": 29.6, "poisson_ratio": 0.31, "elastically_stable": true, "elastic_constants_GPa": {"C11": 42.2, "C12": 18.3, "C13": 15.6, "C22": 37.9, "C23": 18.1, "C33": 52.1, "C44": 9.3, "C55": 10.8, "C66": 11.3, "C15": -2.9, "C25": -0.3, "C35": 0.5, "C46": 1.8}, "density_g_per_cm3": 3.21, "hydrostatic_bulk_modulus_GPa": 25.9, "bulk_modulus_bounds_GPa": [25.9, 26.2], "shear_modulus_bounds_GPa": [10.9, 11.6], "universal_anisotropy_index": 0.34, "bulk_over_shear_modulus": 2.31, "young_moduli_along_x_y_z_GPa": [31.5, 27.2, 41.9], "linear_compressibilities_along_x_y_z_per_TPa": [13.8, 15.1, 9.79], "longitudinal_sound_speed_km_per_s": 3.58, "transverse_sound_speed_km_per_s": 1.87, "mean_sound_speed_km_per_s": 2.1, "debye_temperature_K": 244, "minimum_lattice_thermal_conductivity_W_per_m_K": 0.62}, "ground_state": {"method": "r²SCAN", "program": "dft", "energy_above_hull_meV_per_atom": 31, "magnetic_order": "none"}, "run_times": {"this_property": ["r²SCAN relaxation in a fixed cell for the elastic constants, 9 runs (32 atoms, 36 k-points): from 15 s (3 steps) to 34 s (7 steps) on 16 vCPUs (AMD EPYC), summing to 4.2 min."]}}